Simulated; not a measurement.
{"formula": "MgFe2O4", "space_group": "Imma", "property": "the elastic constants, and the bulk, shear and Young's moduli, in a hybrid", "method": {"name": "small strains in a hybrid, starting from the crystal as relaxed in r²SCANh", "program": "dft", "run_in": "r²SCANh", "as_run": ["The DFT code strained the relaxed crystal in r²SCANh. Its stresses aren't corrected for its coarse k-mesh, since r²SCAN may not hold this insulator's state."], "by_quantity": ["elastic constant C₁₁, elastic constant C₁₂, elastic constant C₁₃, elastic constant C₃₃, elastic constant C₄₄, elastic constant C₆₆: r²SCANh; in the model cell's axes, which needn't be the real crystal's"], "in_general": "The crystal is strained slightly along each independent direction, in the hybrid that relaxed it and its own magnetic order. Each cell's atoms are relaxed on a coarse k-mesh, and r²SCAN's change of stress on a fine one corrects for that, except in a magnetic or correlated insulator, or where a strain nearly closes r²SCAN's gap. The moduli are Hill's means at 0 K. The DFT code relaxes the crystal and each strained cell's atoms, and gives the stresses. Our own scripts combine them and fit the constants.", "caveats": ["The real crystal is a cubic spinel that is mostly inverse, with Mg and Fe mixed on the octahedral sites. This is an ordered model of the wholly inverse one, in Imma, whose a and b axes lie at 45° to the cube's."]}, "notes": ["The DFT code strained the relaxed crystal in r²SCANh. Its stresses aren't corrected for its coarse k-mesh, since r²SCAN may not hold this insulator's state."], "values": {"bulk_modulus_in_GPa": 190, "shear_modulus_in_GPa": 86, "Young's_modulus_in_GPa": 225}, "structure": {"cell": {"a": 5.894, "b": 5.907, "c": 8.326}, "sites": [["Mg", "4a", 0, 0, 0], ["Fe", "4c", 0.25, 0.25, 0.25], ["Fe", "4e", 0, 0.25, 0.6197], ["O", "8h", 0, 0.0131, 0.2488], ["O", "8i", 0.2414, 0.25, 0.0121]], "relaxed_in": "r²SCANh", "starting_structure": "a guess, made by putting its elements into the structure of NiFe2O4 from the Materials Project"}, "notes_on_the_results": {"notes": ["Elastic constants in GPa (atoms relaxed under strains of about 1%, x along a and y in the plane of a and b): C₁₁ = 319, C₁₂ = 109, C₁₃ = 141, C₂₂ = 311, C₂₃ = 151, C₃₃ = 279, C₄₄ = 103, C₅₅ = 105, C₆₆ = 65.3.", "A polycrystal, by Hill's mean: bulk modulus 190 GPa, shear modulus 86.5 GPa, Young's modulus 225 GPa, Poisson's ratio 0.30."]}, "run_times": {"this_calculation": ["r²SCANh relaxation in a fixed cell for the elastic constants, 7 runs (14 atoms, 4×4×4 k-mesh, spin-polarised): from 36 s to 62 s (both of those: 4 steps) on 16 vCPUs (AMD EPYC), summing to 5.2 min."]}}